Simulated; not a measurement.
{"formula": "Bi3NiMn2O9", "space_group": "C2/c", "property": "plasma frequency and Fermi velocity", "method": {"name": "r²SCAN+U (U = 2.4 eV on Ni and 1.7 eV on Mn)", "program": "The DFT code and BoltzTraP2 26.3.1", "known_error": "In our tests on 28 metals, its plasma frequencies missed the measured ones by 13% in the median and were mostly too high, most of all in the magnets Fe and FeSn, at 1.7 and 2.6 times the measured."}, "notes": ["BoltzTraP2 interpolated the bands from 10096 irreducible k-points. The sums over the Fermi surface are at 300 K, without spin–orbit coupling. The plasma frequency is Drude's, unscreened. All electrons are taken to have one mean free path λ, which isn't calculated. Correlations that make electrons heavier are left out.", "These figures depend on the U, and this method can leave a real Mott insulator metallic.", "These are the figures of the magnetic order that is given, and can change much with that order.", "The remaining notes are on the crystal's structure and ground state.", "r²SCAN+U can choose the wrong magnetic order, or give one to a crystal that really has none."], "caution": "Some of these results are doubtful; see the notes after them.", "structure": {"cell": {"a": 9.452, "b": 5.614, "c": 13.276, "beta": 89.23}, "sites": [["Bi", "4e", 0, 0.0339, 0.25], ["Bi", "8f", 0.179, 0.482, 0.4262], ["Ni", "4a", 0, 0, 0], ["Mn", "8f", 0.1618, 0.4937, 0.1687], ["O", "4e", 0, 0.5828, 0.25], ["O", "8f", 0.0422, 0.2501, 0.1049], ["O", "8f", 0.1189, 0.2514, 0.5678], ["O", "8f", 0.1877, 0.0847, 0.9237], ["O", "8f", 0.2153, 0.2333, 0.2638]], "relaxed_in": "r²SCAN+U (U = 2.4 eV on Ni and 1.7 eV on Mn)", "starting_structure": "a calculated one from the Materials Project"}, "values": {"plasma_frequency_eV": 1.15, "rms_fermi_velocity_1e5_m_per_s": 2.8, "resistivity_times_mean_free_path_1e-16_ohm_m2": 111, "lowest_plasma_frequency_eV": 0.31, "highest_plasma_frequency_eV": 1.66, "resistivity_times_mean_free_path_along_best_axis_1e-16_ohm_m2": 55.7, "resistivity_times_mean_free_path_along_worst_axis_1e-16_ohm_m2": null, "spin_polarisation_of_current_percent": 100}, "ground_state": {"method": "r²SCAN+U", "program": "dft", "energy_above_hull_meV_per_atom": 68, "magnetic_order": "ferromagnetic", "kind_of_order_is_decided_in_this_method": false}, "notes_on_the_results": {"notes": ["The plasma frequency is 1.66 eV along b, 1.06 along [101] and 0.31 at 20° from [10−1], with a root mean square of 1.15.", "The resistivity times λ is 55.7 × 10⁻¹⁶ Ω m² along b, 120 along [101] and 1300 at 20° from [10−1], with a harmonic mean of 111. A product of over 999 isn't given as a value, since it is only rough, and the k-mesh's noise can make it far too low.", "The mean plasma frequency is 1.15 eV for the majority spin and 0.00 eV for the minority spin, which add in squares. In these sums the two spins have 0.08 and 0.00 states per eV and atom. With one relaxation time, the current's spin polarisation is 100%, in favour of the majority spin.", "In this method it has few carriers, whose number rests on a slight overlap of the bands, so these figures are only rough.", "The remaining notes are on the crystal's structure and ground state.", "The magnetic order is undecided, since the lowest states are too close to rank with confidence.", "The gap depends on the order: in r²SCAN+U and on the same k-points, another state, with opposed spins and no net moment, has a gap of 0.37 eV.", "The crystal comes out as a metal with its U, which suits insulators: a U favours moments, and an order of charges or orbitals that would open a gap can be missed."]}, "run_times": {"this_property": ["r²SCAN+U single point with band energies, 48 runs (30 atoms, 288 k-points, spin-polarised): from 76 s (bands at 70 k-points) to 4.1 min (bands at 320 k-points) on 16 vCPUs, summing to 2.4 h.", "BoltzTraP2, band interpolation and Boltzmann transport, 4 runs (30 atoms, 4 bands): from 2 s (70 irreducible k-points) to 7 s (1,214 irreducible k-points) on 4 vCPUs (AMD EPYC), summing to 14 s.", "BoltzTraP2, band interpolation and Boltzmann transport, 2 runs (30 atoms, 4 bands): 39 s (3,488 irreducible k-points) and 4.6 min (10,096 irreducible k-points) on 32 vCPUs (AMD EPYC).", "Together these used 41 vCPU-hours."]}}